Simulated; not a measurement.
{"formula": "La8Au2In", "space_group": "C2/m", "property": "plasma frequency and Fermi velocity", "method": {"name": "r²SCAN", "program": "The DFT code and BoltzTraP2 26.3.1", "known_error": "In our tests on 28 metals, its plasma frequencies missed the measured ones by 13% in the median and were mostly too high, most of all in the magnets Fe and FeSn, at 1.7 and 2.6 times the measured."}, "notes": ["BoltzTraP2 interpolated the bands from 3581 irreducible k-points. The sums over the Fermi surface are at 300 K, without spin–orbit coupling. The plasma frequency is Drude's, unscreened. All electrons are taken to have one mean free path λ, which isn't calculated. Correlations that make electrons heavier are left out.", "These are the figures of the magnetic order that is given, and can change much with that order."], "caution": "The crystal's structure or ground state is in some doubt; see the notes after the results.", "values": {"plasma_frequency_eV": 2.0, "rms_fermi_velocity_1e5_m_per_s": 2.17, "resistivity_times_mean_free_path_1e-16_ohm_m2": 29.0, "lowest_plasma_frequency_eV": 1.72, "highest_plasma_frequency_eV": 2.18, "resistivity_times_mean_free_path_along_best_axis_1e-16_ohm_m2": 25.5, "resistivity_times_mean_free_path_along_worst_axis_1e-16_ohm_m2": 37.5, "spin_polarisation_of_current_percent": 19}, "structure": {"cell": {"a": 9.228, "b": 14.529, "c": 5.669, "beta": 105.73}, "sites": [["La", "4g", 0, 0.2423, 0], ["La", "4i", 0.3912, 0, 0.1959], ["La", "8j", 0.1851, 0.1141, 0.5698], ["Au", "4h", 0, 0.3139, 0.5], ["In", "2a", 0, 0, 0]], "relaxed_in": "r²SCAN", "starting_structure": "a calculated one from the Alexandria database"}, "ground_state": {"method": "r²SCAN", "program": "dft", "energy_above_hull_meV_per_atom": 97, "magnetic_order": "ferromagnetic", "kind_of_order_is_decided_in_this_method": false}, "notes_on_the_results": {"notes": ["The plasma frequency is 2.18 eV at 5° from the normal to the bc plane, 2.08 at 5° from c and 1.72 along b, with a root mean square of 2.00.", "The resistivity times λ is 25.5 × 10⁻¹⁶ Ω m² at 6° from the normal to the bc plane, 26.7 at 6° from c and 37.5 along b, with a harmonic mean of 29.0.", "The mean plasma frequency is 1.54 eV for the majority spin and 1.27 eV for the minority spin, which add in squares. In these sums the two spins have 0.54 and 0.54 states per eV and atom, with root-mean-square velocities of 2.37 and 1.95 × 10⁵ m/s. With one relaxation time, the current's spin polarisation is 19%, in favour of the majority spin.", "The remaining notes are on the crystal's structure and ground state.", "Another structure of this formula, one from Alexandria in space group C2/m too but with its atoms arranged differently, lies 68 meV per atom below the crystal.", "The magnetic order is undecided, since the lowest states are too close to rank with confidence. DFT often gives a metal weak moments that the real one lacks, so this one's may not be real."]}, "run_times": {"this_property": ["r²SCAN single point with band energies, 14 runs (11 atoms, 288 k-points, spin-polarised): from 69 s (bands at 172 k-points) to 6.3 min (bands at 717 k-points) on 16 vCPUs, summing to 42 min.", "BoltzTraP2, band interpolation and Boltzmann transport, 4 runs (11 atoms): from 5 s (20 bands, 447 irreducible k-points) to 12 s (20 bands, 1,269 irreducible k-points) on 4 vCPUs (AMD EPYC), summing to 29 s.", "BoltzTraP2, band interpolation and Boltzmann transport (11 atoms, 20 bands, 3,581 irreducible k-points): 37 s on 32 vCPUs (AMD EPYC).", "Together these used 12 vCPU-hours."]}}